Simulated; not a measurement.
{"formula": "Pd3Hg", "space_group": "I4/mmm", "property": "orbital make-up of the electronic states", "method": {"name": "r²SCAN, with Löwdin's projections of the states", "program": "our DFT code", "known_error": "In our tests on 61 crystals, our DFT code and VASP agreed within 0.05 eV on a centre and 1 point on a share nine times in ten, but another choice of orbitals often changes a share by 10 to 60% of itself, and typically moves a centre by 0.1 eV, or by 0.3 for an early metal's d and 0.7 for a metal's p."}, "notes": ["Our DFT code projects the states on free atoms' orbitals, made orthogonal by Löwdin's method, and our own script averages over energy, so counts and shares are approximate.", "A shell's centre is the mean energy of the middle 80% of its filled states, over all its element's atoms, and its marks are the means around their 10% and 90% points. Its count includes its share of the bonds, so a formally empty shell has one too.", "Energies are from the Fermi level, and states are counted down to −12 eV, or −17 for Hg 5d. A shell may have gaps between its marks, so its centre is a mean and needn't be a level. Weight in a distant band can pull a mark far out, and the centre too.", "Densities of states are of both spins, and are converged to about 5%, except beside narrow peaks and in dips. Those at the Fermi level are averaged over about 0.1 eV, so beside a steep edge they take in its tail.", "The rest of the states lies in shells that aren't named, such as most elements' outer s, or in no orbital, as between the atoms. Most metals' empty p shells aren't projected on, so their neighbours' counts and shares take in part of that weight.", "These states are calculated without spin–orbit coupling, which would split Hg 5d."], "caution": "The crystal's structure or ground state is in some doubt; see the notes after the results.", "values": {"filled_shells": {"Pd 4d": {"electrons_per_atom": 9.5, "centre_eV": -2.23, "lower_mark_eV": -4.1, "upper_mark_eV": -0.6}, "Hg 5d": {"electrons_per_atom": 9.9, "centre_eV": -7.39, "lower_mark_eV": -7.6, "upper_mark_eV": -5.7}}, "states_at_the_fermi_level_per_eV_per_atom": 0.56, "mean_states_per_eV_per_atom_in_ranges_from_the_fermi_level": {"−1.5 to 0 eV": 1.75, "−0.3 to 0 eV": 1.07, "0 to 0.3 eV": 0.48, "0 to 1.5 eV": 0.32}, "shares_at_the_fermi_level_percent": {"Pd 4d": 79, "Hg 5d": 1, "the rest": 21}, "states_at_the_fermi_level_per_eV_per_atom_of_its_element": {"Pd 4d": 0.59, "Hg 5d": 0.016}}, "structure": {"cell": {"a": 4.017, "c": 7.989}, "sites": [["Pd", "2a", 0, 0, 0], ["Pd", "4d", 0, 0.5, 0.25], ["Hg", "2b", 0, 0, 0.5]], "relaxed_in": "r²SCAN", "starting_structure": "a calculated one from the Materials Project"}, "ground_state": {"method": "r²SCAN", "program": "our DFT code", "energy_above_hull_meV_per_atom": 0, "magnetic_order": "none"}, "notes_on_the_results": {"notes": ["Within 1.5 eV of the Fermi level the density of states, per eV and atom and averaged over about 0.1 eV, is highest (2.74) at −1.35 eV. It stays above half of that from −1.68 to −0.73 eV, which reaches beyond those 1.5 eV. Within 1.5 eV of the Fermi level it is lowest (0.24) at the upper end of that range.", "The remaining notes are on the crystal's structure and ground state.", "Learned potentials relaxed some other structures of this formula and put them higher, and DFT didn't calculate them, so one may still be lower."]}, "run_times": {"this_property": ["Our DFT code, r²SCAN single point with density of states (4 atoms, 10×10×10 k-mesh, 18×18×18 k-mesh for the density of states): 16 s on 4 vCPUs (AMD EPYC)."]}}